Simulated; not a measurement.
{"material": "amorphous Si₁O₁.₇₁N₀.₁₉ on GaSb", "family": "amorphous insulators on silicon, germanium and other cubic channels", "design": {"channel": "GaSb", "host": "Si", "guest": null, "share": 0.4, "nitrogen": 0.1}, "what": "one periodic stack of amorphous Si₁O₁.₇₁N₀.₁₉ and GaSb(001), with two interfaces", "formula": "Ga48N12O116Sb40Si61", "method": "A stack is periodic, with two abrupt interfaces on GaSb(001), and has no native oxide, interlayer, hydrogen or fixed charge. Both of the channel's faces end in Ga. The insulator has just enough extra anions to take the electrons of the faces' cut bonds. The insulator was melted and quenched between the faces by the learned potential PET-MAD, with every mass set to 25 u, under restraints that keep the channel whole, its back bonds free of anions, the anions apart and the film unpolarised. Then r²SCAN relaxed it for up to about eight steps at one k-point, with the channel's inner planes held, and lined up the two sides by the potentials at their atoms. The insulator's edges are medians over 6 cells of the glass alone, which PET-MAD quenched and r²SCAN relaxed. They are from PBE0 with 1/ε∞ of exact exchange, in one snapshot of PET-MAD's zero-point and 300 K vibrations. The channel's edges are HSE06's at r²SCAN's lattice, with the valence edge raised as spin–orbit coupling raises r²SCAN's. The code is our DFT code, but for the channel's lattice and spin–orbit shift and the glass's ε∞, which are VASP's.", "check_against_measurements": {"summary": "This method failed its check, against internal photoemission from one group on 12 channels and photoemission from seven groups on silicon. Between channels, a change in the insulator's conduction edge over the channel's valence edge was 0.68 eV off (root mean square), where 0.5 was allowed and predicting no change gives 0.70. A change of insulator was 0.69 eV off for electrons, against 0.64, and 0.87 for holes, against 0.92. Without silica, both were about twice as far off as predicting no change. Against internal photoemission, the conduction edges of insulators other than silica lay 0.5 eV too low on silicon, on average, and 0.5 eV too high on germanium. Barriers for holes were 0.7 eV too high on average, and Al₂O₃'s and HfO₂'s on silicon 0.9 to 2.3 eV too high. Nine of the alloy channels weren't compared, SiGe among them. The channel's gap, which the barrier for electrons subtracts, is unchecked, as are the density, the permittivity and the bonds.", "properties": {}}, "caveats": ["The potential feels no long-range field, and it sets where the ions near the interface end up, and so the interface's dipole. Melting eight pairs again in r²SCAN moved their mean barriers by up to 0.7 eV, and the standard errors leave that out.", "A stack has a gap if r²SCAN gives it over 0.3 eV at its one k-point. The others are averaged in, and the mean is unsound if they are the majority.", "By our own rule, a cell is partly crystallised if its cations' strongest Bragg peak is over half a perfect crystal's. Glassy ones have 0.15 to 0.4 of it, and some lie between.", "The hybrid's gaps of these glasses can miss those of real films by about 2 eV either way. Silica's is 9.9 eV against a measured 8.9 (Afanas'ev and Stesmans, 2000)."], "this_stack": {"electron_barrier_ev": 2.827, "hole_barrier_ev": 5.202, "r2scan_gap_at_one_k_point_ev": 0.721}, "mean_of_all_stacks": {"electron_barrier_ev": 3.683, "hole_barrier_ev": 4.347, "percent_with_a_gap": 80.0}, "partly_crystallised": false, "strongest_bragg_peak_of_the_cations": 0.138, "mean_atom_of_the_channel_faces": {"bonds_to_insulator_anions": 1.812, "bonds_to_insulator_cations": 0.0, "bonds_along_the_face": 0.0, "share_with_under_four_bonds": 0.312}, "largest_force_left_ev_angstrom": 0.096, "quench_ps": 13.8, "structure_from_learned_potential": {"lattice_angstrom": [[12.272, 0.0, 0.0], [0.0, 12.272, 0.0], [0.0, 0.0, 35.37]], "sites_fractional": [["Ga", 0.9865, 0.0517, 0.4442], ["Ga", 0.3251, 0.2762, 0.4325], ["Ga", 0.0084, 0.4902, 0.4274], ["Ga", 0.2023, 0.745, 0.427], ["Ga", 0.5832, 0.0021, 0.4303], ["Ga", 0.7135, 0.2566, 0.4193], ["Ga", 0.4877, 0.4901, 0.4133], ["Ga", 0.7722, 0.7389, 0.4587], ["Sb", 0.1464, 0.3604, 0.3919], ["Sb", 0.406, 0.1103, 0.3949], ["Sb", 0.1011, 0.9013, 0.3934], ["Sb", 0.3496, 0.632, 0.3875], ["Sb", 0.6223, 0.384, 0.3715], ["Sb", 0.8625, 0.1271, 0.3897], ["Sb", 0.6463, 0.8361, 0.3917], ["Sb", 0.8754, 0.6331, 0.3969], ["Ga", 0.9993, 0.2484, 0.348], ["Ga", 0.2514, 0.999, 0.35], ["Ga", 0.0003, 0.7532, 0.3492], ["Ga", 0.2409, 0.4948, 0.3449], ["Ga", 0.4928, 0.2381, 0.3433], ["Ga", 0.7411, 0.9892, 0.3476], ["Ga", 0.4953, 0.7521, 0.3477], ["Ga", 0.7676, 0.5172, 0.3447], ["Sb", 0.125, 0.125, 0.3036], ["Sb", 0.375, 0.375, 0.3036], ["Sb", 0.125, 0.625, 0.3036], ["Sb", 0.375, 0.875, 0.3036], ["Sb", 0.625, 0.125, 0.3036], ["Sb", 0.875, 0.375, 0.3036], ["Sb", 0.625, 0.625, 0.3036], ["Sb", 0.875, 0.875, 0.3036], ["Ga", 0.0, 0.0, 0.2602], ["Ga", 0.25, 0.25, 0.2602], ["Ga", 0.0, 0.5, 0.2602], ["Ga", 0.25, 0.75, 0.2602], ["Ga", 0.5, 0.0, 0.2602], ["Ga", 0.75, 0.25, 0.2602], ["Ga", 0.5, 0.5, 0.2602], ["Ga", 0.75, 0.75, 0.2602], ["Sb", 0.125, 0.375, 0.2169], ["Sb", 0.375, 0.125, 0.2169], ["Sb", 0.125, 0.875, 0.2169], ["Sb", 0.375, 0.625, 0.2169], ["Sb", 0.625, 0.375, 0.2169], ["Sb", 0.875, 0.125, 0.2169], ["Sb", 0.625, 0.875, 0.2169], ["Sb", 0.875, 0.625, 0.2169], ["Ga", 0.0, 0.25, 0.1735], ["Ga", 0.25, 0.0, 0.1735], ["Ga", 0.0, 0.75, 0.1735], ["Ga", 0.25, 0.5, 0.1735], ["Ga", 0.5, 0.25, 0.1735], ["Ga", 0.75, 0.0, 0.1735], ["Ga", 0.5, 0.75, 0.1735], ["Ga", 0.75, 0.5, 0.1735], ["Sb", 0.125, 0.125, 0.1301], ["Sb", 0.375, 0.375, 0.1301], ["Sb", 0.125, 0.625, 0.1301], ["Sb", 0.375, 0.875, 0.1301], ["Sb", 0.625, 0.125, 0.1301], ["Sb", 0.875, 0.375, 0.1301], ["Sb", 0.625, 0.625, 0.1301], ["Sb", 0.875, 0.875, 0.1301], ["Ga", 0.0101, 0.9977, 0.0841], ["Ga", 0.2522, 0.2465, 0.0871], ["Ga", 0.9974, 0.4983, 0.0901], ["Ga", 0.2584, 0.745, 0.0852], ["Ga", 0.5042, 0.9995, 0.086], ["Ga", 0.7502, 0.2501, 0.0801], ["Ga", 0.4989, 0.4993, 0.0813], ["Ga", 0.7389, 0.7539, 0.0875], ["Sb", 0.1026, 0.3535, 0.0509], ["Sb", 0.3832, 0.1268, 0.0414], ["Sb", 0.1468, 0.8806, 0.0403], ["Sb", 0.3797, 0.6329, 0.0377], ["Sb", 0.6293, 0.3779, 0.0316], ["Sb", 0.893, 0.1175, 0.0361], ["Sb", 0.6299, 0.8817, 0.0408], ["Sb", 0.8609, 0.6157, 0.0505], ["Ga", 0.03, 0.2266, 0.9867], ["Ga", 0.309, 0.9852, 0.9886], ["Ga", 0.9928, 0.7487, 0.0174], ["Ga", 0.202, 0.5215, 0.0218], ["Ga", 0.4787, 0.2582, 0.989], ["Ga", 0.8133, 0.9434, 0.9998], ["Ga", 0.5136, 0.8237, 0.979], ["Ga", 0.789, 0.5013, 0.9909], ["O", 0.113, 0.1307, 0.4441], ["O", 0.9998, 0.1814, 0.8598], ["O", 0.9065, 0.4603, 0.8241], ["O", 0.7684, 0.2766, 0.7116], ["Si", 0.6198, 0.0447, 0.7739], ["Si", 0.2199, 0.2053, 0.7699], ["Si", 0.4423, 0.2155, 0.7419], ["N", 0.9155, 0.0984, 0.7304], ["O", 0.1332, 0.7111, 0.4706], ["N", 0.9239, 0.4281, 0.9692], ["O", 0.4286, 0.6103, 0.8422], ["O", 0.1055, 0.3754, 0.6486], ["Si", 0.1992, 0.9885, 0.8816], ["O", 0.266, 0.903, 0.9072], ["O", 0.5268, 0.8651, 0.8516], ["O", 0.9154, 0.1875, 0.5564], ["O", 0.4121, 0.3136, 0.8786], ["Si", 0.4022, 0.5405, 0.678], ["Si", 0.7848, 0.9852, 0.4879], ["Si", 0.4618, 0.8434, 0.813], ["Si", 0.4968, 0.0524, 0.933], ["O", 0.5269, 0.5652, 0.6891], ["O", 0.9186, 0.3962, 0.6845], ["Si", 0.3914, 0.4047, 0.7476], ["O", 0.4799, 0.2441, 0.6464], ["Si", 0.8421, 0.4906, 0.863], ["Si", 0.6424, 0.7958, 0.7587], ["O", 0.3442, 0.4683, 0.7104], ["O", 0.1677, 0.0837, 0.5142], ["O", 0.2306, 0.3549, 0.9097], ["O", 0.6801, 0.042, 0.61], ["Si", 0.9903, 0.3154, 0.6584], ["Si", 0.3554, 0.0601, 0.8135], ["Si", 0.6884, 0.9054, 0.9278], ["O", 0.0174, 0.1924, 0.6742], ["O", 0.3272, 0.652, 0.6721], ["O", 0.9822, 0.461, 0.4759], ["Si", 0.9896, 0.9014, 0.8944], ["O", 0.5995, 0.4459, 0.4943], ["Si", 0.0858, 0.6987, 0.9147], ["O", 0.9245, 0.3057, 0.618], ["O", 0.1499, 0.0953, 0.9035], ["Si", 0.5398, 0.3353, 0.4804], ["Si", 0.6016, 0.5736, 0.4804], ["O", 0.1554, 0.7911, 0.7001], ["O", 0.4775, 0.3258, 0.5814], ["O", 0.2919, 0.3074, 0.6172], ["O", 0.2731, 0.2369, 0.4775], ["Si", 0.3088, 0.7934, 0.9275], ["O", 0.8469, 0.9499, 0.7962], ["O", 0.1077, 0.2798, 0.5822], ["O", 0.8914, 0.408, 0.8937], ["Si", 0.4034, 0.6709, 0.5265], ["O", 0.2821, 0.0892, 0.7765], ["O", 0.7078, 0.8894, 0.66], ["O", 0.0927, 0.9245, 0.8656], ["Si", 0.2086, 0.542, 0.5508], ["O", 0.64, 0.7082, 0.724], ["O", 0.3733, 0.0596, 0.9483], ["Si", 0.8146, 0.4013, 0.7131], ["O", 0.1897, 0.483, 0.591], ["O", 0.9416, 0.7335, 0.8087], ["Si", 0.909, 0.0694, 0.5362], ["Si", 0.6695, 0.3448, 0.84], ["O", 0.1475, 0.8702, 0.5228], ["O", 0.3386, 0.568, 0.545], ["O", 0.9524, 0.021, 0.908], ["N", 0.9768, 0.2316, 0.9341], ["O", 0.7593, 0.2934, 0.9362], ["N", 0.9678, 0.8776, 0.7487], ["O", 0.1495, 0.6606, 0.5445], ["Si", 0.0444, 0.3989, 0.5099], ["Si", 0.8901, 0.3393, 0.933], ["O", 0.2773, 0.0226, 0.8471], ["Si", 0.4413, 0.8962, 0.6515], ["Si", 0.1565, 0.1817, 0.484], ["N", 0.5578, 0.1777, 0.9471], ["O", 0.5231, 0.1261, 0.7593], ["O", 0.3359, 0.8707, 0.6765], ["Si", 0.138, 0.9878, 0.5435], ["O", 0.1693, 0.8339, 0.7703], ["O", 0.9644, 0.3922, 0.5467], ["O", 0.0333, 0.8161, 0.9267], ["Si", 0.0455, 0.1212, 0.7127], ["O", 0.8997, 0.8321, 0.8709], ["O", 0.5763, 0.9464, 0.5503], ["N", 0.9044, 0.0652, 0.4874], ["O", 0.2817, 0.4548, 0.8436], ["O", 0.6734, 0.0395, 0.468], ["O", 0.3552, 0.8356, 0.969], ["O", 0.1059, 0.9988, 0.713], ["O", 0.6278, 0.2577, 0.4599], ["Si", 0.3471, 0.0306, 0.593], ["O", 0.4027, 0.4906, 0.7813], ["O", 0.3624, 0.3386, 0.969], ["Si", 0.4511, 0.6185, 0.8882], ["Si", 0.4181, 0.3419, 0.6222], ["Si", 0.0206, 0.1355, 0.9029], ["O", 0.062, 0.6886, 0.869], ["N", 0.3279, 0.2848, 0.759], ["Si", 0.325, 0.4108, 0.8849], ["Si", 0.3381, 0.5465, 0.8167], ["N", 0.8209, 0.8724, 0.4643], ["O", 0.3385, 0.0811, 0.636], ["Si", 0.939, 0.7149, 0.8541], ["O", 0.5232, 0.0193, 0.6626], ["Si", 0.8808, 0.8238, 0.7832], ["O", 0.3318, 0.7396, 0.7394], ["O", 0.3849, 0.5137, 0.9051], ["Si", 0.0996, 0.8738, 0.7326], ["Si", 0.0337, 0.187, 0.8162], ["O", 0.1597, 0.4615, 0.5185], ["Si", 0.6505, 0.6054, 0.6954], ["O", 0.698, 0.954, 0.8842], ["Si", 0.1811, 0.7479, 0.5116], ["O", 0.7586, 0.307, 0.8091], ["Si", 0.6506, 0.2381, 0.9207], ["O", 0.7634, 0.7706, 0.7739], ["Si", 0.0398, 0.5102, 0.9668], ["O", 0.6103, 0.1594, 0.5556], ["Si", 0.6451, 0.6589, 0.9361], ["O", 0.8558, 0.4255, 0.7552], ["O", 0.4028, 0.1222, 0.5657], ["O", 0.4437, 0.3739, 0.4482], ["O", 0.5488, 0.3388, 0.8201], ["Si", 0.2858, 0.7589, 0.697], ["Si", 0.237, 0.3334, 0.9558], ["O", 0.7301, 0.5007, 0.702], ["O", 0.0712, 0.5975, 0.0004], ["O", 0.2458, 0.6242, 0.796], ["Si", 0.4324, 0.1318, 0.663], ["Si", 0.8709, 0.3656, 0.7954], ["O", 0.0249, 0.0688, 0.7948], ["O", 0.5516, 0.6853, 0.9669], ["Si", 0.6654, 0.0402, 0.5635], ["Si", 0.669, 0.0139, 0.6543], ["Si", 0.645, 0.7818, 0.644], ["O", 0.7301, 0.565, 0.9486], ["O", 0.5395, 0.7705, 0.7857], ["O", 0.3949, 0.1489, 0.7049], ["Si", 0.9748, 0.2893, 0.5761], ["Si", 0.787, 0.1481, 0.7209], ["O", 0.7102, 0.6407, 0.49], ["O", 0.467, 0.7509, 0.5548], ["O", 0.0303, 0.5873, 0.9296], ["O", 0.4359, 0.9658, 0.7968], ["Si", 0.2664, 0.7477, 0.7802], ["O", 0.5905, 0.5764, 0.4348], ["O", 0.6265, 0.0344, 0.8195], ["O", 0.4904, 0.6273, 0.4966], ["O", 0.229, 0.995, 0.5772], ["N", 0.626, 0.251, 0.8742], ["O", 0.429, 0.1632, 0.8269], ["O", 0.3134, 0.7454, 0.5047], ["O", 0.773, 0.9756, 0.9517], ["O", 0.4171, 0.4642, 0.6395], ["O", 0.1615, 0.4455, 0.968], ["O", 0.3409, 0.7951, 0.8139], ["N", 0.5582, 0.9318, 0.9435], ["Si", 0.5911, 0.9794, 0.8601], ["O", 0.6271, 0.7969, 0.599], ["O", 0.7275, 0.0931, 0.683], ["O", 0.5008, 0.3343, 0.7328], ["Si", 0.4945, 0.2531, 0.8512], ["O", 0.1755, 0.2283, 0.9724], ["O", 0.0708, 0.2747, 0.4974], ["Si", 0.1746, 0.3627, 0.6101], ["O", 0.8967, 0.8255, 0.9905], ["O", 0.522, 0.7973, 0.6607], ["O", 0.6265, 0.9276, 0.7502], ["O", 0.7245, 0.1117, 0.7585], ["O", 0.5091, 0.0574, 0.8853], ["Si", 0.492, 0.2177, 0.5548], ["O", 0.9574, 0.2689, 0.792], ["O", 0.7135, 0.4589, 0.8569], ["O", 0.2109, 0.7039, 0.9286], ["O", 0.5792, 0.6164, 0.8977], ["O", 0.8557, 0.62, 0.8674], ["Si", 0.5244, 0.8504, 0.5761], ["O", 0.1313, 0.1979, 0.7356], ["O", 0.4777, 0.2665, 0.5124], ["O", 0.6931, 0.6657, 0.656], ["N", 0.7793, 0.0122, 0.5383], ["O", 0.4016, 0.7333, 0.9032], ["N", 0.4274, 0.9163, 0.6038], ["O", 0.7069, 0.7739, 0.9258], ["Si", 0.9355, 0.0078, 0.7681], ["O", 0.0113, 0.0015, 0.5553], ["O", 0.1565, 0.2325, 0.809]]}, "structure_after_r2scan": {"lattice_angstrom": [[12.272, 0.0, 0.0], [0.0, 12.272, 0.0], [0.0, 0.0, 35.37]], "sites_fractional": [["Ga", 0.9879, 0.0502, 0.4449], ["Ga", 0.3282, 0.2727, 0.4347], ["Ga", 0.0151, 0.485, 0.4279], ["Ga", 0.2053, 0.7463, 0.4273], ["Ga", 0.5931, 0.9943, 0.4325], ["Ga", 0.7127, 0.2585, 0.4216], ["Ga", 0.4912, 0.489, 0.4167], ["Ga", 0.7863, 0.7196, 0.4648], ["Sb", 0.1532, 0.3596, 0.392], ["Sb", 0.412, 0.1087, 0.3965], ["Sb", 0.1024, 0.9021, 0.3943], ["Sb", 0.3563, 0.6324, 0.3898], ["Sb", 0.6198, 0.3824, 0.3729], ["Sb", 0.8627, 0.1301, 0.3915], ["Sb", 0.6554, 0.8344, 0.3905], ["Sb", 0.8788, 0.6284, 0.4], ["Ga", 0.0008, 0.2499, 0.3482], ["Ga", 0.2534, 0.0006, 0.3501], ["Ga", 1.0, 0.7528, 0.3498], ["Ga", 0.2453, 0.4985, 0.3454], ["Ga", 0.4917, 0.2368, 0.3433], ["Ga", 0.7419, 0.9922, 0.3472], ["Ga", 0.4992, 0.7556, 0.3477], ["Ga", 0.7663, 0.5162, 0.3459], ["Sb", 0.125, 0.125, 0.3036], ["Sb", 0.375, 0.375, 0.3036], ["Sb", 0.125, 0.625, 0.3036], ["Sb", 0.375, 0.875, 0.3036], ["Sb", 0.625, 0.125, 0.3036], ["Sb", 0.875, 0.375, 0.3036], ["Sb", 0.625, 0.625, 0.3036], ["Sb", 0.875, 0.875, 0.3036], ["Ga", 0.0, 0.0, 0.2602], ["Ga", 0.25, 0.25, 0.2602], ["Ga", 0.0, 0.5, 0.2602], ["Ga", 0.25, 0.75, 0.2602], ["Ga", 0.5, 0.0, 0.2602], ["Ga", 0.75, 0.25, 0.2602], ["Ga", 0.5, 0.5, 0.2602], ["Ga", 0.75, 0.75, 0.2602], ["Sb", 0.125, 0.375, 0.2169], ["Sb", 0.375, 0.125, 0.2169], ["Sb", 0.125, 0.875, 0.2169], ["Sb", 0.375, 0.625, 0.2169], ["Sb", 0.625, 0.375, 0.2169], ["Sb", 0.875, 0.125, 0.2169], ["Sb", 0.625, 0.875, 0.2169], ["Sb", 0.875, 0.625, 0.2169], ["Ga", 0.0, 0.25, 0.1735], ["Ga", 0.25, 0.0, 0.1735], ["Ga", 0.0, 0.75, 0.1735], ["Ga", 0.25, 0.5, 0.1735], ["Ga", 0.5, 0.25, 0.1735], ["Ga", 0.75, 0.0, 0.1735], ["Ga", 0.5, 0.75, 0.1735], ["Ga", 0.75, 0.5, 0.1735], ["Sb", 0.125, 0.125, 0.1301], ["Sb", 0.375, 0.375, 0.1301], ["Sb", 0.125, 0.625, 0.1301], ["Sb", 0.375, 0.875, 0.1301], ["Sb", 0.625, 0.125, 0.1301], ["Sb", 0.875, 0.375, 0.1301], ["Sb", 0.625, 0.625, 0.1301], ["Sb", 0.875, 0.875, 0.1301], ["Ga", 0.0081, 0.0012, 0.0842], ["Ga", 0.2531, 0.2445, 0.0882], ["Ga", 0.9967, 0.498, 0.0909], ["Ga", 0.2581, 0.7469, 0.0855], ["Ga", 0.5022, 0.0026, 0.0869], ["Ga", 0.7495, 0.2509, 0.0807], ["Ga", 0.498, 0.502, 0.0823], ["Ga", 0.7363, 0.7561, 0.0883], ["Sb", 0.1073, 0.3567, 0.0517], ["Sb", 0.3842, 0.1309, 0.0423], ["Sb", 0.1474, 0.8847, 0.0407], ["Sb", 0.3819, 0.6367, 0.0381], ["Sb", 0.6287, 0.3823, 0.0331], ["Sb", 0.8903, 0.1234, 0.0369], ["Sb", 0.6272, 0.8855, 0.0427], ["Sb", 0.8586, 0.616, 0.0528], ["Ga", 0.0273, 0.2388, 0.9899], ["Ga", 0.3065, 0.9913, 0.991], ["Ga", 0.9906, 0.7527, 0.0228], ["Ga", 0.2055, 0.5255, 0.0243], ["Ga", 0.4767, 0.266, 0.9911], ["Ga", 0.8086, 0.949, 0.0033], ["Ga", 0.5111, 0.83, 0.9822], ["Ga", 0.7854, 0.5062, 0.9934], ["O", 0.1139, 0.1302, 0.4467], ["O", 0.9999, 0.1931, 0.8616], ["O", 0.9026, 0.4666, 0.8261], ["O", 0.7693, 0.2806, 0.7146], ["Si", 0.6207, 0.05, 0.7759], ["Si", 0.2186, 0.2106, 0.7715], ["Si", 0.4437, 0.2198, 0.7435], ["N", 0.9169, 0.1035, 0.7324], ["O", 0.1396, 0.7125, 0.4718], ["N", 0.9217, 0.4337, 0.9729], ["O", 0.4246, 0.614, 0.8447], ["O", 0.1056, 0.3818, 0.6494], ["Si", 0.1962, 0.9968, 0.8844], ["O", 0.2599, 0.9123, 0.9115], ["O", 0.5234, 0.8718, 0.8546], ["O", 0.9199, 0.1866, 0.5577], ["O", 0.4122, 0.3204, 0.8825], ["Si", 0.4021, 0.5425, 0.6793], ["Si", 0.7868, 0.9774, 0.491], ["Si", 0.4619, 0.8505, 0.8152], ["Si", 0.4968, 0.0596, 0.9354], ["O", 0.5251, 0.5689, 0.6923], ["O", 0.9179, 0.3988, 0.6852], ["Si", 0.3899, 0.4084, 0.7491], ["O", 0.4796, 0.2461, 0.6491], ["Si", 0.8401, 0.4986, 0.8651], ["Si", 0.6432, 0.8006, 0.7607], ["O", 0.343, 0.4715, 0.712], ["O", 0.1708, 0.0853, 0.5169], ["O", 0.2282, 0.3582, 0.9117], ["O", 0.6828, 0.0406, 0.6126], ["Si", 0.9908, 0.3203, 0.6582], ["Si", 0.3532, 0.0669, 0.8164], ["Si", 0.6868, 0.9099, 0.9303], ["O", 0.0182, 0.1985, 0.6757], ["O", 0.3269, 0.6541, 0.6741], ["O", 0.9861, 0.461, 0.4769], ["Si", 0.9851, 0.9129, 0.8969], ["O", 0.5872, 0.4452, 0.5033], ["Si", 0.0785, 0.7121, 0.9198], ["O", 0.9257, 0.3074, 0.6183], ["O", 0.1473, 0.104, 0.9061], ["Si", 0.5407, 0.3352, 0.4837], ["Si", 0.6081, 0.5668, 0.4855], ["O", 0.1567, 0.7946, 0.7024], ["O", 0.4775, 0.3249, 0.5833], ["O", 0.2919, 0.3097, 0.621], ["O", 0.2739, 0.2395, 0.4802], ["Si", 0.304, 0.8015, 0.9306], ["O", 0.8491, 0.9562, 0.7984], ["O", 0.1103, 0.2798, 0.5845], ["O", 0.8933, 0.4226, 0.897], ["Si", 0.4096, 0.6731, 0.5274], ["O", 0.2778, 0.0943, 0.7801], ["O", 0.7083, 0.8912, 0.6642], ["O", 0.0896, 0.933, 0.8684], ["Si", 0.2148, 0.5424, 0.5506], ["O", 0.6392, 0.7087, 0.7276], ["O", 0.3741, 0.0663, 0.9515], ["Si", 0.8153, 0.4053, 0.7141], ["O", 0.1967, 0.4845, 0.5915], ["O", 0.9417, 0.743, 0.8121], ["Si", 0.9131, 0.067, 0.5378], ["Si", 0.6658, 0.3541, 0.8417], ["O", 0.1513, 0.8702, 0.5251], ["O", 0.345, 0.5677, 0.5449], ["O", 0.9488, 0.0333, 0.9098], ["N", 0.9757, 0.2415, 0.9365], ["O", 0.758, 0.3036, 0.9373], ["N", 0.9712, 0.8834, 0.7515], ["O", 0.1568, 0.6614, 0.5457], ["Si", 0.0478, 0.399, 0.5106], ["Si", 0.8894, 0.3491, 0.9351], ["O", 0.2783, 0.0282, 0.8508], ["Si", 0.4424, 0.8983, 0.6535], ["Si", 0.1583, 0.1818, 0.4857], ["N", 0.5578, 0.1857, 0.9494], ["O", 0.5235, 0.1333, 0.763], ["O", 0.3389, 0.874, 0.6798], ["Si", 0.1402, 0.9881, 0.5452], ["O", 0.1719, 0.8408, 0.7722], ["O", 0.9697, 0.3949, 0.5483], ["O", 0.0275, 0.8312, 0.9306], ["Si", 0.0459, 0.1267, 0.7136], ["O", 0.8955, 0.8408, 0.8744], ["O", 0.5783, 0.9475, 0.5526], ["N", 0.9097, 0.0527, 0.4897], ["O", 0.2798, 0.4584, 0.8455], ["O", 0.6786, 0.0372, 0.471], ["O", 0.3532, 0.8423, 0.9718], ["O", 0.1065, 0.0045, 0.7151], ["O", 0.6388, 0.2675, 0.465], ["Si", 0.3476, 0.03, 0.595], ["O", 0.3986, 0.4944, 0.7831], ["O", 0.3577, 0.3469, 0.9726], ["Si", 0.4443, 0.6241, 0.8907], ["Si", 0.4189, 0.3428, 0.6237], ["Si", 0.0188, 0.1468, 0.9047], ["O", 0.0566, 0.6979, 0.8743], ["N", 0.3285, 0.2874, 0.7608], ["Si", 0.3219, 0.4157, 0.8871], ["Si", 0.3353, 0.5506, 0.8185], ["N", 0.8117, 0.8566, 0.4732], ["O", 0.3392, 0.0792, 0.6388], ["Si", 0.9356, 0.7242, 0.8574], ["O", 0.5246, 0.021, 0.6652], ["Si", 0.8822, 0.8304, 0.7851], ["O", 0.332, 0.7412, 0.7414], ["O", 0.3772, 0.5203, 0.9079], ["Si", 0.1017, 0.8792, 0.7342], ["Si", 0.0318, 0.1961, 0.8177], ["O", 0.1636, 0.4604, 0.5195], ["Si", 0.6492, 0.6083, 0.6977], ["O", 0.6959, 0.9598, 0.887], ["Si", 0.1868, 0.7495, 0.5125], ["O", 0.7523, 0.3196, 0.8096], ["Si", 0.6494, 0.2461, 0.9222], ["O", 0.7649, 0.7773, 0.776], ["Si", 0.037, 0.5173, 0.9709], ["O", 0.6119, 0.1602, 0.5601], ["Si", 0.6404, 0.664, 0.9387], ["O", 0.8585, 0.4328, 0.7559], ["O", 0.4038, 0.1227, 0.5689], ["O", 0.4462, 0.3715, 0.4515], ["O", 0.5434, 0.351, 0.8232], ["Si", 0.2869, 0.7616, 0.6987], ["Si", 0.2334, 0.3394, 0.9578], ["O", 0.7281, 0.503, 0.7044], ["O", 0.0711, 0.5962, 0.0066], ["O", 0.2434, 0.6306, 0.7987], ["Si", 0.4329, 0.1329, 0.6647], ["Si", 0.8673, 0.374, 0.7964], ["O", 0.0245, 0.0764, 0.7974], ["O", 0.5501, 0.6917, 0.9704], ["Si", 0.6684, 0.041, 0.5656], ["Si", 0.6706, 0.0153, 0.6564], ["Si", 0.6457, 0.7853, 0.6465], ["O", 0.7244, 0.57, 0.9515], ["O", 0.5425, 0.7777, 0.7891], ["O", 0.3988, 0.1492, 0.7073], ["Si", 0.9781, 0.2899, 0.5763], ["Si", 0.7877, 0.1517, 0.7227], ["O", 0.722, 0.6223, 0.4964], ["O", 0.4672, 0.749, 0.559], ["O", 0.0207, 0.6049, 0.9369], ["O", 0.4341, 0.973, 0.7999], ["Si", 0.2671, 0.7527, 0.7819], ["O", 0.6018, 0.5605, 0.4402], ["O", 0.6264, 0.0387, 0.8217], ["O", 0.5026, 0.6388, 0.4986], ["O", 0.2295, 0.9946, 0.5799], ["N", 0.6246, 0.2578, 0.8756], ["O", 0.4255, 0.1713, 0.8299], ["O", 0.3197, 0.7496, 0.5069], ["O", 0.7752, 0.9752, 0.9541], ["O", 0.4204, 0.4649, 0.6417], ["O", 0.1569, 0.4509, 0.969], ["O", 0.3421, 0.7995, 0.8156], ["N", 0.558, 0.9394, 0.9471], ["Si", 0.59, 0.9854, 0.8625], ["O", 0.6284, 0.8004, 0.6019], ["O", 0.7267, 0.0961, 0.6855], ["O", 0.501, 0.3396, 0.7356], ["Si", 0.492, 0.2615, 0.8536], ["O", 0.1733, 0.2344, 0.9751], ["O", 0.0718, 0.2727, 0.5007], ["Si", 0.1765, 0.366, 0.611], ["O", 0.8894, 0.8282, 0.9978], ["O", 0.5232, 0.8005, 0.6638], ["O", 0.6264, 0.9326, 0.7525], ["O", 0.726, 0.1161, 0.7608], ["O", 0.5095, 0.0641, 0.8879], ["Si", 0.4933, 0.2162, 0.5566], ["O", 0.9515, 0.275, 0.7943], ["O", 0.7117, 0.4648, 0.8606], ["O", 0.2035, 0.7155, 0.934], ["O", 0.5717, 0.6213, 0.901], ["O", 0.8523, 0.6283, 0.8695], ["Si", 0.5261, 0.8512, 0.5779], ["O", 0.1303, 0.2026, 0.7374], ["O", 0.4789, 0.2583, 0.514], ["O", 0.6934, 0.6696, 0.6593], ["N", 0.7827, 0.0135, 0.5414], ["O", 0.3937, 0.7386, 0.9058], ["N", 0.4296, 0.9174, 0.6062], ["O", 0.7029, 0.7781, 0.9283], ["Si", 0.9375, 0.0141, 0.7701], ["O", 0.0149, 0.0019, 0.5586], ["O", 0.154, 0.2426, 0.8102]]}, "definitions": "The barrier for holes is the channel's valence edge less the insulator's, and that for electrons is the insulator's conduction edge less the channel's. By our own rule, the glass's valence edge passes over one filled level for every 20 anions, which in oxides usually puts it 0.2 to 0.7 eV under the highest, and with nitrogen can put it further. Its conduction edge passes over up to as many empty levels that are spread over fewer than ten atoms.", "run_times": ["r²SCAN and HSE06 on the channel's crystal in our DFT code (8 atoms): 64 s on 16 vCPUs (AMD EPYC).", "melt, quench and vibrations of the glass with PET-MAD, 6 runs (119 atoms): 1,652 to 2,579 s each on 4 vCPUs (AMD EPYC).", "r²SCAN relaxation of the glass in our DFT code, 6 runs (119 atoms): 101 to 241 s each on 16 vCPUs (AMD EPYC, Intel Xeon).", "levels of the glass in our DFT code, once with HSE06 and twice with dielectric-dependent PBE0, 6 runs (119 atoms): 208 to 285 s each on 16 vCPUs (AMD EPYC).", "melt and quench of the insulator on the channel with PET-MAD, 10 runs (277 atoms): 861 to 5,136 s each on 16 vCPUs (AMD EPYC, Intel Xeon).", "r²SCAN relaxation of the stack in our DFT code, 10 runs (277 atoms): 436 to 780 s each on 16 vCPUs (AMD EPYC, Intel Xeon)."]}